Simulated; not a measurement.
{"formula": "La3In2Al4", "space_group": "C2/m", "property": "optical response and colour of a metal", "method": {"name": "r²SCAN", "program": "dft", "known_error": "In our tests on 21 metals, its reflectance near 633 nm missed the measured one by 4 percentage points in the median, but by 19 to 28 in copper, TiN and AuAl₂, and in an earlier test by 38 in VN."}, "notes": ["The spectrum is that of independent particles, without local fields or spin–orbit coupling. The free electrons' damping isn't calculated, but taken as 0.1 eV. The transitions between bands are smeared by 0.1 eV, and their lifetimes, which would smooth peaks and dips, are left out.", "A reflectance is a flat surface's at normal incidence, and the colour is that of its mirror reflection in daylight. They and ε are means over polarisations. The film is free-standing and has that mean ε, and the sunlight is AM1.5G. The sphere is far smaller than the wavelength, and a value for a range is a mean over photon energy.", "r²SCAN misplaces the f levels of La, so the transitions from or to them are unreliable.", "The lowest plasmon is taken as the first energy at which ε₁ rises through zero with an ε₂ under 2, or under 5 if that zero is sharp. The strongest peak of energy loss can lie far higher. Over 8 eV ε₁ often grazes zero, so the plasmon can be many eV wide, and another zero could have counted. Its energy hasn't been tested against measurement."], "structure": {"cell": {"a": 11.986, "b": 4.548, "c": 9.081, "beta": 101.39}, "sites": [["La", "2a", 0, 0, 0], ["La", "4i", 0.3345, 0, 0.3311], ["In", "4i", 0.3869, 0, 0.7222], ["Al", "4i", 0.0531, 0, 0.3919], ["Al", "4i", 0.2738, 0, 0.9478]], "relaxed_in": "r²SCAN", "starting_structure": "a calculated one from the Alexandria database"}, "values": {"unscreened_plasma_energy_of_free_electrons_eV": 3.45, "least_unscreened_plasma_energy_over_polarisations_eV": 2.96, "polarisation_of_plasmon_and_onset": "in the direction in which the crystal conducts best", "lowest_plasmon_eV": 12.18, "interband_onset_eV": null, "reflectance_percent": {"450 nm": 47, "550 nm": 45, "633 nm": 47, "650 nm": 47}, "permittivity_at_633_nm": {"ε1": 3.2, "ε2": 16}, "interband_ε2": {"0.5 eV": 13, "0.75 eV": 11, "1 eV": 16, "1.25 eV": 22, "1.5 eV": 22, "2 eV": 16, "3 eV": 13, "5 eV": 9.7}, "colour_CIELAB": {"L*": 73, "a*": 2, "b*": -2, "C*": 2}, "sunlight_absorbed_by_an_opaque_piece_percent": 50, "daylight_through_a_10_nm_film_percent": 29, "width_of_hyperbolic_range_eV": 0.0, "absorption_of_a_small_sphere_in_water_um2_per_um3": {"400 to 700 nm": 15, "700 to 1350 nm": 5.5}, "mean_interband_ε2_from_800_to_2500_nm": 17}, "ground_state": {"method": "r²SCAN", "program": "dft", "energy_above_hull_meV_per_atom": 20, "magnetic_order": "none"}, "notes_on_the_results": {"notes": ["The free electrons' plasma energy is 3.45 eV (3.7 along b, 3.7 at 31° from c and 3.0 at 42° from a). The plasmon is given for light polarised in the direction in which the crystal conducts best. That polarisation's ε₁ first rises through zero at 0.73 eV, but with an ε₂ of 14 that is too damped to count as a plasmon. The lowest zero that is sharp, or has little loss, is the plasmon at 12.18 eV.", "Up to 8 eV, the mean ε₂ of the transitions between bands has a local peak of 24 at 1.4 eV. For light polarised in the direction in which the crystal conducts best, the ε₂ of the transitions between bands is already over 1 at 0.3 eV, the lowest energy that is looked at, so no onset is given. A clear window, in which it stays under 1 just above the plasmon, is looked for only where the plasmon lies under 5 eV.", "At 633 nm, depending on the polarisation, the reflectance runs from 46 to 49%, a contrast of 3 points.", "The absorption of a small sphere of it in water has no strong, clear peak between 0.5 and 5 eV, but rises to 54 μm² per μm³ by 5 eV. The sphere's plasmon needs ε₁ near −3.5 and a small ε₂.", "From 2.79 eV to 3.67 eV, ε₁ is negative for one polarisation and positive for another, and that is the widest of several such stretches. But to count as hyperbolic it has to be larger in size than ε₂ in both, and no such range is 0.05 eV wide. Within that stretch it comes nearest at 3.20 eV, where ε is −2.9 + 12i at 30° from c and 4.5 + 10i at 42° from a."]}, "run_times": {"this_property": ["r²SCAN single point with independent-particle optics (9 atoms, 240 k-points, 140 bands, k·p interpolation between the k-points): 2.5 min on 4 vCPUs (AMD EPYC)."]}}